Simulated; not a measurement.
{"formula": "K3PaGe2Se6", "space_group": "C2/m", "property": "relaxed structure and formation energy", "method": {"name": "r²SCAN+rVV10", "program": "dft", "known_error": "On compounds of Pa to Cm in our tests, with or without rVV10, it missed over 50 measured formation enthalpies by 0.07 to 0.08 eV per atom and 147 volumes by 2.2% on average. Its competing phases and elements may have used any of our builds. Put on one zero, their energies agreed within 0.13 meV per atom in nine of ten, but about one magnetic run in fifty ended in another state."}, "notes": ["A learned potential took the relaxation's first steps, and DFT finished it. No distortion of lower symmetry was looked for, except any that an order of spins or orbitals brings, so the crystal may be unstable against one.", "The values with spin–orbit coupling rest on a further run, with no atom moved. All the others leave it out. With Pa to Cm we haven't tested the coupling's effect on the formation energy against measurement, and it can differ much between functionals and between programs.", "The hull is built from a list of measured and predicted phases of these elements, in the same method. Most of those were relaxed by a learned potential and then loosely by DFT, which in a few left the potential's cell as it was.", "In our tests the cohesive energies of Th to Cm missed by up to 1 eV per atom.", "A label such as K1 counts that element's sites, in the structure's order.", "Our list of phases has no other structure of this formula, so none was compared.", "Few compounds of Pa have been made, so a missing competing phase is likelier than usual.", "Protactinium has no stable isotope, so this crystal is radioactive.", "The gap in r²SCAN+rVV10 is typically 20 to 30% too narrow, by our tests.", "With spin–orbit coupling a gap in r²SCAN+rVV10 is usually too narrow, so it needn't be nearer the real one than the gap without."], "values": {"formation_energy_eV_per_atom": -1.137, "energy_above_hull_meV_per_atom": 31, "cohesive_energy_eV_per_atom": 3.97, "band_gap_eV": 1.35, "gap_is_direct": false, "least_direct_gap_eV": 1.37, "density_g_per_cm3": 4.8, "volume_Å3_per_atom": 27.87, "magnetic_order": "none", "formation_energy_with_spin_orbit_eV_per_atom": -1.143, "band_gap_with_spin_orbit_eV": 1.18, "least_direct_gap_with_spin_orbit_eV": 1.26, "dimensions_of_bonding": 3, "is_polar": false, "nearest_neighbours_Å": {"Pa–Se": 2.78, "Ge–Se": 2.85, "K–Se": 3.26}, "neighbours": {"K1": "6 Se (4 at 3.26 and 2 at 3.31 Å) [KSe₆ octahedron, angles 77 to 103°]", "K2": "6 Se (2 at 3.26, 2 at 3.28 and 2 at 3.29 Å) [KSe₆ octahedron, angles 77 to 102°]", "Pa": "6 Se (4 at 2.78 and 2 at 2.79 Å) [PaSe₆ octahedron, angles 86 to 94°]", "Ge": "6 Se (4 at 2.85 and 2 at 2.86 Å) [GeSe₆ octahedron, angles 83 to 95°]", "Se1": "1 Pa at 2.79 Å, 2 Ge at 2.85 Å and 3 K (2 at 3.29 and 1 at 3.31 Å)", "Se2": "1 Pa at 2.78 Å, 2 Ge at 2.85 and 2.86 Å and 3 K (2 at 3.26 and 1 at 3.28 Å)"}, "lowest_mixture_of_other_formulas": [{"formula": "K4Ge2Se5", "space_group": "P-1", "share_of_atoms": 0.458, "formation_energy_eV_per_atom": -1.055, "structure_is_by_analogy": true}, {"formula": "KPa2Se5", "space_group": "I4/mcm", "share_of_atoms": 0.333, "formation_energy_eV_per_atom": -1.639, "structure_is_from": "Alexandria"}, {"formula": "K4Ge3Se8", "space_group": "Ccce", "share_of_atoms": 0.156, "formation_energy_eV_per_atom": -0.884, "structure_is_by_analogy": true}, {"formula": "Ge", "share_of_atoms": 0.052}], "energy_above_that_mixture_meV_per_atom": 31}, "structure": {"cell": {"a": 7.215, "b": 12.488, "c": 7.801, "beta": 107.88}, "sites": [["K", "2a", 0, 0, 0], ["K", "4g", 0, 0.3285, 0], ["Pa", "2d", 0, 0.5, 0.5], ["Ge", "4h", 0, 0.1657, 0.5], ["Se", "4i", 0.2412, 0, 0.7018], ["Se", "8j", 0.2298, 0.3369, 0.7003]], "relaxed_in": "r²SCAN+rVV10", "before_relaxation": {"source": "a calculated one from the Alexandria database", "space_group": "C2/m", "cell": {"a": 7.308, "b": 12.652, "c": 7.919, "beta": 107.86}, "sites": [["K", "2a", 0, 0, 0], ["K", "4g", 0, 0.3287, 0], ["Pa", "2d", 0, 0.5, 0.5], ["Ge", "4h", 0, 0.1655, 0.5], ["Se", "4i", 0.2416, 0, 0.6986], ["Se", "8j", 0.2282, 0.3378, 0.6976]]}}, "notes_on_the_results": {"notes": ["Through its 6 Se, Pa shares edges with 6 Ge. Through its 6 Se, Ge shares edges with 3 Pa and 3 Ge. That count leaves out K.", "The formation energy is relative to bcc K, tetragonal Pa, diamond Ge and trigonal Se.", "No moments survive from a start with parallel spins.", "The band gap is indirect, from the zone-boundary point k = (0, 0, 0.5) to the zone-boundary point k = (0, 1, 0.5). The least direct gap lies at the zone-boundary point k = (0, 0, 0.5). Here k is in the reciprocal axes of the conventional cell."]}, "run_times": {"relaxation_and_ground_state": ["The learned potential PET-MAD, first guess at the structure, which DFT may not use (12 atoms): 9 s on 4 vCPUs (Intel Xeon).", "r²SCAN+rVV10 single point, 2 runs (12 atoms): 6 s (3×3×3 k-mesh) and 11 s (30 k-points, spin-polarised) on 4 vCPUs (AMD EPYC).", "r²SCAN+rVV10 single point (12 atoms, 5×5×5 k-mesh): 12 s on 16 vCPUs (Intel Xeon).", "r²SCAN+rVV10 relaxation (12 atoms, 30 k-points, 6 steps): 11 s on 16 vCPUs (Intel Xeon).", "r²SCAN+rVV10 single point with band energies, 2 runs (12 atoms, 30 k-points): 7 s (bands at 77 k-points) and 11 s (bands at 40 k-points) on 16 vCPUs.", "r²SCAN+rVV10+SOC single point with band energies, 2 runs (12 atoms, 3×3×3 k-mesh): 6 s (bands at 9 k-points) and 18 s (with a search for the band edges over many further k-points) on 16 vCPUs.", "Together these used 19 vCPU-minutes."]}}